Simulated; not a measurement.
{"what": "The least recoil energy that knocks AsCl off a surface, as in sputtering and in the ion step of plasma atomic layer etching", "surface": "bare GaAs(110), then modified (added Cl: 2 in the cell, or 1.5 per nm²)", "kick": "It's given to the group AsCl, led by its As, along the outward normal. All its atoms get the same velocity, whereas a real collision usually hits one. Of a recoil of the As alone, only 68% would be the motion of the group as a whole, so its threshold could be quite different.", "series": "Other records change the material, its ending, the modifier, its coverage, the kicked atoms or the angle.", "method": "Born–Oppenheimer molecular dynamics in plane-wave PAW DFT, with r²SCAN in VASP, a cutoff of 400 eV and no dipole correction. It has a shifted 2×2 mesh, Gaussian smearing of 0.08 eV, whose free energy it follows, and the PAW files As, Cl and Ga_d.", "search": "The kicked atoms are given one common velocity, and the rest start still, at 0 K. Velocity Verlet moves them on VASP's forces, with no thermostat and a time step that keeps each move under about 0.1 Å. As bonds stretch, the electrons are solved again from spin-polarised starts, and a lower state is taken. A trial near the threshold then goes back to about where that state became the lower. The energy that it still gains is added to the outward motion of the kicked atoms and their ligands. A trial ends once the leading atom has turned back, or has come clear, with whatever it carries, by 2.5 Å more than the covalent radii's sum and at least 4 Å, or by 0.8 Å less once it's over the whole slab and pulled by under 0.2 eV/Å. One that does neither in 1.6 ps or 700 steps, or that nears the slab's next image, counts as not leaving. One that is clear counts as leaving if it has energy to spare. That is its kinetic energy along the normal, less the binding that remains and the numerical drift of the total energy, of which a hot molecule, or one with atoms that weren't kicked, is charged only its rise's share. The binding comes from the slab and the fragment calculated apart, each neutral and as it stands. Kicks are tried until one that takes it off and one that doesn't lie within 6%. That assumes that a stronger kick never does less, which can fail where the atom runs into others or can take them with it. Where that seemed likely, a weaker kick was tried too.", "limits": "This is one site and one direction, and counts only the first flight. What leaves is taken to be neutral, and the electrons stay in their lowest state that was found. Their total spin is free to change, which a real flight may be too quick for, and would then cost more. There are no vibrations, which would spread the threshold, and no spin–orbit coupling, which would lower it for a heavy open-shell atom. It isn't the ion energy at which sputtering begins, since an ion passes on only part of its energy, and that has to be turned outwards.", "check_against_measurements": "Three thresholds in r²SCAN were checked against electron-beam damage. A threshold's largest part is the energy to free an atom, which was checked by 24 elements' cohesive energies, without zero-point or spin–orbit terms. In r²SCAN those are a mean of 0.36 eV (6%) off, and the differences between elements 0.51 eV (25%), of which 94% have the right sign. The three thresholds meet the marks that were set beforehand, and those differences miss theirs, of 20%. Neither check has a surface of this sort, so it's unchecked.", "slab": "Ga₃₀As₃₀Cl₂, over 135 Å². The slab was cut from the bulk crystal, with 5 atomic layers and a bare, relaxed back. The lowest 2 are held. The modified layer is the lowest, in r²SCAN+rVV10 in our DFT code, of those that learned potentials proposed after 4,969 trial structures. A plasma leaves a layer that is less ordered, and often thicker. Its lattice is r²SCAN+rVV10's, from our DFT code. Its free atoms were relaxed in r²SCAN in VASP, to a largest force of 0.04 eV/Å.", "threshold_in_r²SCAN": {"eV": 6.03, "between_eV": [5.867, 6.19], "found": "as the middle of those two kicks, to within 2.7%", "the_As_leaves_just_above_it_as": "AsCl", "ratio_to_the_frozen_removal_energy": 1.3}, "the_kicked_atoms": {"about": "In r²SCAN, before the kick. Bonds are judged by distance, up to 1.25 times the covalent radii's sum, but none is counted between a compound's cations, and only one for an H on a non-metal. Bader's charges scatter by about 0.1 e between like atoms.", "kicked_mass_Da": 110.4, "depth_of_the_As_under_the_highest_atom_Å": 1.99, "bonds_to_the_rest_Å": {"As–Ga": [2.45, 2.47, 2.55]}, "bonds_within_the_group_Å": {"As–Cl": [2.21]}, "Bader_charges_e": {"the_kicked_As": -0.09, "the_whole_group": -0.56, "mean_of_the_atoms_that_hold_it": {"Ga": 0.76}}, "the_slab's_gap_on_these_k_points_eV": 1.73}, "frozen_removal_energy": {"about": "The energy to take the kicked atoms far away with every atom frozen, theirs and the slab's, as single points on the r²SCAN structure. The slab and the free atoms are each neutral, and each the lowest that a few starting spins led to. The other methods start from r²SCAN's electronic states, and only rVV10 has long-range dispersion. Nothing relaxes, so it's more than a desorption energy.", "eV": {"r²SCAN": 4.62, "r²SCAN+rVV10": 4.92, "PBEsol": 4.69, "RPBE": 3.61, "HSE06": 4.52}, "the_methods": "agree that it costs energy", "spread_eV": 1.31, "spread_%_of_r²SCAN's": 28.2, "moments_in_r²SCAN_μB": {"free AsCl": 2, "the slab that is left": 0.0}}, "trials_in_r²SCAN": [{"kick_eV": 5.867, "outcome": "the As turned back", "after_fs": 275, "steps_calculated": 69, "highest_rise_of_the_group's_centre_Å": 3.17, "gained_by_changes_of_spin_state_eV": 0.01, "drift_of_the_total_energy_%_of_the_kick": -0.6}, {"kick_eV": 6.19, "outcome": "AsCl leaves", "after_fs": 362, "steps_calculated": 93, "highest_rise_of_the_group's_centre_Å": 4.49, "kinetic_energy_along_the_normal_eV": 0.18, "binding_that_remains_eV": 0.05, "spare_eV": 0.14, "gained_by_changes_of_spin_state_eV": 0.03, "drift_of_the_total_energy_%_of_the_kick": -0.3}, {"kick_eV": 6.774, "outcome": "AsCl leaves", "after_fs": 267, "steps_calculated": 75, "highest_rise_of_the_group's_centre_Å": 4.97, "kinetic_energy_along_the_normal_eV": 0.99, "binding_that_remains_eV": 0.04, "spare_eV": 0.97, "gained_by_changes_of_spin_state_eV": 0.04, "drift_of_the_total_energy_%_of_the_kick": -0.5}], "the_slowest_flight_that_left": {"about": "In r²SCAN, after the kick of 6.19 eV. The rise, the kinetic energy and the pull are along the normal, for the centre of mass of the kicked atoms with any ligands that hung on them, less any that have broken away. Their moment is that within the PAW spheres, which hold only part of it.", "columns": ["fs", "rise_Å", "kinetic_energy_eV", "the_cell's_potential_energy_eV", "pull_back_eV_per_Å", "moment_μB"], "rows": [[16.25, 0.52, 5.55, 0.63, 2.12, 0.0], [33.61, 1.03, 4.3, 1.74, 2.6, 0.0], [52.86, 1.52, 3.1, 2.69, 2.28, 0.0], [76.21, 2.01, 2.06, 3.48, 1.97, 0.0], [107.47, 2.53, 1.16, 4.16, 1.44, 0.22], [147.66, 3.02, 0.67, 4.42, 0.67, 0.74], [201.25, 3.51, 0.32, 4.62, 0.53, 0.86], [277.16, 4.0, 0.21, 4.36, 0.08, 0.95]], "hardest_pull_eV_per_Å": 2.6, "at_a_rise_of_Å": 1.03, "as_AsCl_comes_clear": {"angle_from_the_normal_deg": 55, "kinetic_energy_of_its_sideways_motion_eV": 0.36, "kinetic_energy_of_its_rotation_and_vibration_eV": 0.12, "kinetic_energy_of_the_slab_eV": 1.07, "largest_move_of_an_atom_of_the_slab_Å": 1.18}}, "tests_of_the_method": {"The frozen removal energy in r²SCAN on a Γ-centred 3×3 mesh": {"eV": 4.63, "difference_eV": 0.0, "difference_%": 0.1}}, "structure": {"about": "In Å, with atoms counted from 0.", "cell": [[11.98, 0.0, 0.0], [0.0, 11.295, 0.0], [0.0, 0.0, 24.0]], "symbols": ["Ga", "Ga", "Ga", "Ga", "Ga", "Ga", "As", "As", "As", "As", "As", "As", "Ga", "Ga", "Ga", "Ga", "Ga", "Ga", "As", "As", "As", "As", "As", "As", "Ga", "Ga", "Ga", "Ga", "Ga", "Ga", "As", "As", "As", "As", "As", "As", "Ga", "Ga", "Ga", "Ga", "Ga", "Ga", "As", "As", "As", "As", "As", "As", "Ga", "Ga", "Ga", "Ga", "Ga", "Ga", "As", "As", "As", "As", "As", "As", "Cl", "Cl"], "positions": [[7.987, 0.396, 2.671], [7.987, 6.044, 2.671], [0.0, 0.397, 2.671], [0.0, 6.044, 2.671], [3.993, 0.396, 2.671], [3.993, 6.044, 2.671], [9.984, 1.584, 2.0], [9.984, 7.231, 2.0], [1.997, 1.584, 2.0], [1.997, 7.231, 2.0], [5.99, 1.583, 2.001], [5.99, 7.231, 2.0], [9.984, 2.787, 4.159], [9.984, 8.434, 4.158], [1.996, 2.787, 4.159], [1.997, 8.434, 4.158], [5.99, 2.787, 4.159], [5.99, 8.434, 4.159], [0.0, 4.211, 4.239], [0.0, 9.858, 4.238], [3.993, 4.21, 4.238], [3.994, 9.858, 4.238], [7.987, 4.21, 4.238], [7.987, 9.858, 4.238], [0.012, 5.643, 6.216], [0.002, 11.302, 6.22], [3.996, 5.636, 6.237], [3.995, 11.29, 6.225], [7.963, 5.628, 6.248], [7.983, 11.299, 6.224], [2.0, 7.077, 6.239], [2.004, 1.433, 6.228], [5.988, 7.075, 6.228], [5.986, 1.44, 6.236], [9.976, 7.035, 6.173], [9.983, 1.444, 6.246], [2.001, 8.449, 8.303], [2.01, 2.763, 8.312], [5.989, 8.387, 8.316], [6.002, 2.794, 8.32], [9.976, 8.495, 8.118], [9.952, 2.795, 8.346], [4.006, 9.851, 8.222], [3.994, 4.219, 8.253], [7.962, 9.861, 8.225], [7.983, 4.257, 8.262], [0.007, 9.864, 8.219], [0.006, 4.189, 8.206], [3.999, 0.39, 9.796], [4.014, 6.058, 9.83], [7.991, 0.405, 9.806], [7.756, 5.686, 10.253], [-0.01, 0.395, 9.802], [0.199, 5.962, 9.806], [5.984, 1.578, 10.482], [5.958, 7.292, 10.507], [9.99, 1.583, 10.495], [9.955, 6.964, 10.055], [1.996, 1.57, 10.475], [2.038, 7.279, 10.517], [8.003, 4.473, 12.047], [-1.856, 8.464, 11.663]], "held_atoms": [0, 1, 2, 3, 4, 5, 6, 7, 8, 9, 10, 11, 12, 13, 14, 15, 16, 17, 18, 19, 20, 21, 22, 23], "kicked_atoms": [57, 61], "direction_of_the_kick": [0, 0, 1], "moves_of_over_0.2_Å_by_the_end_of_the_trial_at_6.19_eV": {"Ga 37": [-0.08, 0.13, 0.13], "Ga 39": [-0.18, -0.14, -0.08], "As 45": [-0.14, -0.17, -0.14], "As 46": [0.09, 0.16, -0.14], "As 47": [-0.05, 0.22, 0.13], "Ga 49": [-0.57, 0.1, 0.15], "Ga 51": [-0.57, -0.25, -0.28], "Ga 53": [-0.36, 0.88, -0.7], "As 55": [-0.34, -0.13, -0.04], "As 57": [0.65, -1.75, 4.93], "As 59": [-0.41, 0.31, 0.13], "Cl 60": [0.3, 0.58, -0.24], "Cl 61": [2.38, -2.26, 3.56]}}, "run_times": ["r²SCAN relaxation in VASP (62 atoms): 1,305 s on 32 vCPUs (AMD EPYC).", "single point in VASP (r²SCAN), 6 runs (60 to 62 atoms): 131 to 1,194 s each on 32 vCPUs (AMD EPYC).", "single points of a free atom or molecule in VASP, in several spin states (r²SCAN), 3 runs (2 atoms): 51 to 81 s each on 16 vCPUs (AMD EPYC).", "a leg of a r²SCAN trajectory in VASP, 11 runs (62 atoms): 3,603 to 4,790 s each on 32 vCPUs (AMD EPYC, Intel Xeon).", "single points in VASP (r²SCAN, r²SCAN+rVV10, PBEsol, RPBE), 2 runs (60 to 62 atoms): 291 to 479 s each on 32 vCPUs (Intel Xeon).", "single points of a free atom or molecule in VASP, in several spin states (r²SCAN, r²SCAN+rVV10, PBEsol, RPBE) (2 atoms): 133 s on 16 vCPUs (AMD EPYC).", "r²SCAN single point in VASP, with Bader's charges by critic2 (62 atoms): 227 s on 32 vCPUs (Intel Xeon).", "single points in VASP (r²SCAN, HSE06), 2 runs (60 to 62 atoms): 2,298 to 3,297 s each on 32 vCPUs (AMD EPYC).", "single points of a free atom or molecule in VASP, in several spin states (r²SCAN, HSE06) (2 atoms): 110 s on 16 vCPUs (AMD EPYC)."]}